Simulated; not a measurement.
{"formula": "ZnInGa2", "space_group": "P2_1/m", "property": "plasma frequency and Fermi velocity", "method": {"name": "r²SCAN", "program": "The DFT code and BoltzTraP2 26.3.1", "known_error": "In our tests on 28 metals, its plasma frequencies missed the measured ones by 13% in the median and were mostly too high, most of all in the magnets Fe and FeSn, at 1.7 and 2.6 times the measured."}, "notes": ["BoltzTraP2 interpolated the bands from 2856 irreducible k-points. The sums over the Fermi surface are at 300 K, without spin–orbit coupling. The plasma frequency is Drude's, unscreened. All electrons are taken to have one mean free path λ, which isn't calculated. Correlations that make electrons heavier are left out."], "structure": {"cell": {"a": 4.07, "b": 8.201, "c": 4.921, "beta": 108.58}, "sites": [["Zn", "2e", 0.2549, 0.25, 0.4329], ["In", "2e", 0.9181, 0.25, 0.8617], ["Ga", "4f", 0.3351, 0.5338, 0.7164]], "relaxed_in": "r²SCAN", "starting_structure": "a calculated one from the Alexandria database"}, "values": {"plasma_frequency_eV": 8.29, "rms_fermi_velocity_1e5_m_per_s": 12.3, "resistivity_times_mean_free_path_1e-16_ohm_m2": 9.33, "lowest_plasma_frequency_eV": 7.92, "highest_plasma_frequency_eV": 8.49, "resistivity_times_mean_free_path_along_best_axis_1e-16_ohm_m2": 8.83, "resistivity_times_mean_free_path_along_worst_axis_1e-16_ohm_m2": 10.2}, "ground_state": {"method": "r²SCAN", "program": "dft", "energy_above_hull_meV_per_atom": 89, "magnetic_order": "none"}, "notes_on_the_results": {"notes": ["The plasma frequency is 8.49 eV at 8° from [101], 8.44 along b and 7.92 at 4° from [10−1], with a root mean square of 8.29. On their own k-mesh, these sums have 0.34 states per eV and atom at the Fermi level.", "The resistivity times λ is 8.83 × 10⁻¹⁶ Ω m² at 8° from [101], 9.09 along b and 10.2 at 4° from [10−1], with a harmonic mean of 9.33."]}, "run_times": {"this_property": ["r²SCAN single point with band energies, 8 runs (8 atoms, 288 k-points): from 12 s (bands at 155 k-points) to 27 s (bands at 1,428 k-points) on 16 vCPUs (AMD EPYC), summing to 2.4 min.", "BoltzTraP2, band interpolation and Boltzmann transport, 4 runs (8 atoms, 7 bands): from 15 s (155 irreducible k-points) to 62 s (2,856 irreducible k-points) on 4 vCPUs (AMD EPYC), summing to 1.9 min.", "Together these used 46 vCPU-minutes."]}}